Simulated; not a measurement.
{"formula": "ScMo2Fe9", "space_group": "R-3m", "property": "orbital make-up of the electronic states", "method": {"name": "r²SCAN, with Löwdin's projections of the states", "program": "our DFT code", "known_error": "In our tests on 61 crystals, our DFT code and VASP agreed within 0.05 eV on a centre and 1 point on a share nine times in ten, but another choice of orbitals often changes a share by 10 to 60% of itself, and typically moves a centre by 0.1 eV, or by 0.3 for an early metal's d and 0.7 for a metal's p."}, "notes": ["Our DFT code projects the states on free atoms' orbitals, made orthogonal by Löwdin's method, and our own script averages over energy, so counts and shares are approximate.", "A shell's centre is the mean energy of the middle 80% of its filled states, over all its element's atoms, and its marks are the means around their 10% and 90% points. Its count includes its share of the bonds, so a formally empty shell has one too.", "Energies are from the Fermi level, and states are counted down to −12 eV, or −17 for Sc 3d and Mo 4d. A shell may have gaps between its marks, so its centre is a mean and needn't be a level. Weight in a distant band can pull a mark far out, and the centre too.", "Densities of states are of both spins, and are converged to about 5%, except beside narrow peaks and in dips. Those at the Fermi level are averaged over about 0.1 eV, so beside a steep edge they take in its tail.", "The rest of the states lies in shells that aren't named, such as most elements' outer s, or in no orbital, as between the atoms. Most metals' empty p shells aren't projected on, so their neighbours' counts and shares take in part of that weight.", "The d shell of Sc is wide enough to take in part of the neighbours' states, so its weight in the filled states and at the Fermi level can be too high.", "The remaining notes are on the crystal's structure and ground state.", "r²SCAN puts the magnetic metals Cr, Fe and Co too low in energy beside many of their compounds, so one that has been made can seem unstable, most of all where that element is among its competing phases.", "r²SCAN can give a metal moments that are too large, or that the real one lacks, and can choose the wrong order."], "structure": {"cell": {"a": 4.827, "c": 23.631}, "sites": [["Sc", "3a", 0, 0, 0], ["Mo", "6c", 0, 0, 0.1478], ["Fe", "3b", 0, 0, 0.5], ["Fe", "6c", 0, 0, 0.3332], ["Fe", "18h", 0.1655, 0.8345, 0.2481]], "relaxed_in": "r²SCAN", "starting_structure": "a calculated one from the Alexandria database"}, "values": {"filled_shells": {"Sc 3d": {"electrons_per_atom": 1.9, "centre_eV": -2.03, "lower_mark_eV": -4.5, "upper_mark_eV": -0.6}, "Mo 4d": {"electrons_per_atom": 5.3, "centre_eV": -2.34, "lower_mark_eV": -4.5, "upper_mark_eV": -0.5}, "Fe 3d": {"electrons_per_atom": 6.8, "centre_eV": -2.49, "lower_mark_eV": -4.4, "upper_mark_eV": -0.8}}, "states_at_the_fermi_level_per_eV_per_atom": 0.63, "mean_states_per_eV_per_atom_in_ranges_from_the_fermi_level": {"−1.5 to 0 eV": 1.25, "−0.3 to 0 eV": 0.63, "0 to 0.3 eV": 0.61, "0 to 1.5 eV": 0.8}, "shares_at_the_fermi_level_percent": {"Fe 3d": 52, "Mo 4d": 32, "Sc 3d": 3, "the rest": 13}, "states_at_the_fermi_level_per_eV_per_atom_of_its_element": {"Sc 3d": 0.22, "Mo 4d": 1.2, "Fe 3d": 0.43}}, "ground_state": {"method": "r²SCAN", "program": "our DFT code", "energy_above_hull_meV_per_atom": 127, "magnetic_order": "ferromagnetic"}, "notes_on_the_results": {"notes": ["Within 1.5 eV of the Fermi level the density of states, per eV and atom and averaged over about 0.1 eV, is highest (1.66) at −1.00 eV. Within 1.5 eV of the Fermi level it is lowest (0.58) at +0.10 eV."]}, "run_times": {"this_property": ["Our DFT code, r²SCAN single point with density of states (12 atoms, 9×9×9 k-mesh, 16×16×16 k-mesh for the density of states, spin-polarised): 3.0 min on 16 vCPUs (Intel Xeon)."]}}